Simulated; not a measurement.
{"formula": "CaCu2O3", "space_group": "Pmmn", "property": "core-level binding energy in X-ray photoemission", "of": {"line": "Ca 2p3/2"}, "method": {"name": "HSE06 without the valence electrons' spin–orbit coupling, with a core electron taken out of one atom in a supercell of 96 atoms, and the valence electrons relaxed (ΔSCF)", "program": "our DFT code", "known_error": "In our tests without moments, this calculation in HSE06 missed 25 measured lines of B to Ti by 0.45 eV on average, mostly on the low side."}, "notes": ["The spins were started in the crystal's antiferromagnetic order.", "Counted from the valence band's top, an energy tells as much of that top as of the atom's charge, and a spectrum that is counted from the Fermi level would lie higher.", "The energies are the calculation's own, with no measured line to set their scale. In the supercell, our DFT code's search for a lower state of the electrons was off. Satellites, vibrations and surfaces are left out.", "The remaining notes are on the crystal's structure and ground state.", "r²SCAN can choose the wrong magnetic order, or give one to a crystal that really has none."], "caution": "The crystal's structure or ground state is in some doubt; see the notes after the results.", "values": {"binding_energy_from_the_valence_band_top_eV": 342.97, "counted_from": "the valence band's top"}, "structure": {"origin_choice": 2, "cell": {"a": 4.046, "b": 10.249, "c": 3.524}, "sites": [["Ca", "2a", 0.25, 0.25, 0.1164], ["Cu", "4e", 0.25, 0.5846, 0.377], ["O", "2b", 0.25, 0.75, 0.1526], ["O", "4e", 0.25, 0.0844, 0.5908]], "relaxed_in": "r²SCAN", "starting_structure": "a calculated one from the Materials Project"}, "ground_state": {"method": "r²SCAN", "program": "our DFT code", "energy_above_hull_meV_per_atom": 36, "magnetic_order": "antiferromagnetic"}, "notes_on_the_results": {"notes": ["The same calculation in plain r²SCAN gives 346.50 eV. Part of that difference is the core's own, and alike in all of the element's crystals.", "The hole leaves the supercell charged. Our DFT code adds 0.29 eV for its periodic images, with the electrons' permittivity of 3.9 to 13.4 that it gives in PBEsol+U.", "The remaining notes are on the crystal's structure and ground state.", "An estimate puts this formula's other structure higher. It rests on a stored DFT result in VASP's r²SCAN, shifted by a fit to the scale of our DFT code's r²SCAN. Only the shift depends on a structure that a learned potential relaxed.", "Without a U, the gap in r²SCAN of a compound with moments on an open d shell can be several times too narrow."]}, "run_times": {"this_property": ["Our DFT code, HSE06 single point (24 atoms, 32 k-points, spin-polarised): 51 s on 16 vCPUs (AMD EPYC).", "Our DFT code, PBEsol+U DFPT permittivity and Born charges with their ground state (24 atoms, 112 k-points, further k-points of its own for the field's response, spin-polarised): 2.7 min on 16 vCPUs (AMD EPYC).", "pydefect, image-charge correction: 2 s on 4 vCPUs (AMD EPYC).", "Our DFT code, HSE06 ΔSCF core-level binding energy from a ground state and a core-hole run (96 atoms, 8 k-points, spin-polarised): 2.6 h on 32 vCPUs (Intel Xeon).", "Our DFT code, r²SCAN single point (24 atoms, 32 k-points, spin-polarised): 18 s on 4 vCPUs (AMD EPYC).", "Our DFT code, r²SCAN ΔSCF core-level binding energy from a ground state and a core-hole run (96 atoms, 8 k-points, spin-polarised): 11 min on 16 vCPUs (AMD EPYC).", "Together these used 86 vCPU-hours."]}}